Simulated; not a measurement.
{"film": "amorphous In–Ga oxide (In:Ga = 1:1)", "defect": "one H in an oxygen vacancy", "method": "Plane-wave PAW DFT in VASP 6.6.1, with the potentials In_d, Ga_d_GW, Zn, O and H, at 450 eV, in a periodic amorphous cell of about 72 metal atoms, made self-consistent at the one k-point (¼, ¼, ¼). Each run begins with a rough one in PBEsol, which in a charged cell gives a BRMIX warning, as it starts from neutral atoms. Every run is a single point at a structure that r²SCAN relaxed in our DFT code, in a cell that a learned potential had quenched. A defect's structure is a minimum from a search about one site. It needn't be the lowest there, nor its charge the stable one. The cell has one defect for about 100 O, and a uniform background cancels any charge. Its O are matched to the perfect film's by the least movement, which also names any vacant site, and a distance from the defect is from the nearest of that site and its H. r²SCAN and LAK are meta-GGAs, and HSE06 is a screened hybrid. A shift is a core electron's binding energy, as XPS sees it, less its element's mean in the perfect cell. An initial-state shift has no hole, and is that of the depth of r²SCAN's 1s level, for the metals too. A shift with the hole comes from the cost in total energy of taking an electron from one atom's O 1s, In 3d, Ga 2p or Zn 2p shell and out of the cell, while the valence electrons relax, without spin, and the atoms and the other core electrons are held. That cost less the 1s level's depth is set against its mean over eight O, or two atoms of that metal, drawn at random from the perfect cell, and the difference is added to the initial-state shift. A defect's cell is aligned with the perfect one on the levels of the half of the atoms that lie furthest from the defect. The atoms described are any hydroxyl's O, the nearest metal to any H on metal and, where electrons are trapped, the nearby metal or pair of metals whose spheres gain most s electrons in r²SCAN. Beside an H, those must also match the metals that hold the electrons in our DFT code. If that leaves no O or no metal, the most changed one is added, which is that within 4 Å whose 1s level the defect moves most, up or down. In, Ga and Zn count as bonded to O within 2.65, 2.35 and 2.5 Å, and to H within 2.45, 2.2 and 2.25, and H to O within 1.3.", "film's_making": "The film is modelled by 8 cubic, periodic and stoichiometric cells of 180 atoms, with no surface and no hydrogen of their own. A learned potential cooled each from a melt, at 10 K/ps from 1,900 to 700 K, at no pressure. r²SCAN relaxed the cells to zero pressure, though a cube keeps a shear stress of about 1 GPa, and aged them: it put a vacancy (neutral, and +2) or a proton at each O, or a hydride beside each metal atom, relaxed, undid that and relaxed again, and kept any form that was over 0.04 eV lower with no O–O or metal–metal bond. A wider search can still find lower ones. A sputtered or ALD film isn't made so, and its structure may differ.", "known_errors": "An initial-state shift can have the wrong sign beside a defect: in our first 450 or so defects, r²SCAN's hole added 0.4 to 1.0 eV at a hydroxyl, and took 0.3 to 1.0 eV from a metal with trapped electrons, 0.2 ± 0.1 from a hydride's metal and 0.1 ± 0.2 from an O beside a vacancy. Beside a charged defect that was alone, with no free carriers, the shifts would be roughly 0.2 eV higher for each positive charge and lower for each negative one, which can be 100% of them, and that isn't added. The few drawn atoms leave the zero of the shifts with a hole unsure by about 0.04 eV, or 8% of a shift of 0.5 eV. In five defects' cells, a cutoff of 600 eV or four k-points moved r²SCAN's shifts by at most 0.01 eV, or 2% of their mean size. Between gases, such shifts were within about 5% of those of PySCF with all electrons, though each metal had only two or three gases. No larger cell was tried, and no second code has repeated a film.", "lab_check": "Against hydroxyls' measured O 1s shifts in eight crystalline hydroxides and oxyhydroxides, r²SCAN's were 14% (0.16 eV) off on average, mostly too small, which passes our bar of 25%. LAK's and HSE06's were 12% off. In amorphous InGaZnO₄, ZnGa₂O₄ and ZnAl₂O₄, seven separations of O 1s from a metal's line, less the same in that metal's own oxide, were 92% (0.23 eV) off in r²SCAN, which misses that bar, though the sources themselves scatter by 0.1 to 0.3 eV. The shifts of metal–metal bonds in GaSe and InSe had the right sign and were 33% too small, but are too few for a test. No shift at a vacancy or a hydride was checked.", "series": "XPS shifts: single H atoms in oxygen vacancies in amorphous In–Ga oxide (In:Ga = 1:1)", "cell": {"name": "cell 4, site 163", "atoms_with_no_defect": "In36 Ga36 O108", "side_Å": 13.31, "film's_density_g/cm³": 6.02}, "charge": "−1", "hydrogen_is": "H on metal", "metals_about_the_vacant_site_in_the_perfect_film": "In3", "atoms_within_4_Å_of_the_defect_or_described_below,_by_their_numbers_in_this_cell,_xyz_in_Å": "the vacant site: -0.05 -0.20 -0.02; H 179: 0.00 0.00 0.00; In 4: -0.88 -1.51 0.46; In 3: -0.32 1.43 -1.32; O 123: 0.19 -2.42 -1.26; O 122: -1.60 2.15 0.18; O 156: 1.16 0.28 -2.49; O 99: 2.14 0.40 1.86; O 157: -2.84 -1.16 0.02; Ga 58: 1.27 -1.54 -2.47; O 142: -1.50 -0.90 2.69; O 136: -2.29 0.88 -2.12; O 72: 2.10 2.55 -0.33; O 172: -0.50 -3.16 1.53; In 30: -3.36 0.81 -0.10; Ga 55: 2.36 2.17 1.44; In 2: 0.61 0.76 3.49; In 23: 3.13 -1.30 1.36; O 160: 0.86 2.61 2.43; O 82: 2.34 -3.02 0.74", "about_this_form": ["A wider search in r²SCAN has since found a lower form at this site and charge.", "In r²SCAN this form's highest filled level lies over the conduction edge or within 0.3 eV of it, so in a larger cell the band may take its electrons.", "Its H is bonded as at charge +1, and metals nearby trap the two further electrons. Except in Ga-rich films with no In, such forms nearly always lie over their site's form at +1 in HSE06, even with the Fermi level at the conduction edge."], "atoms": [{"line": "O 1s of atom 142", "is": "the most changed O within 4 Å", "neighbours_(and_how_many_O_each_metal_has)": "Ga at 1.84 Å (4 O), Ga at 1.85 Å (4 O), In at 2.39 Å (4 O)", "from_the_defect_Å": 3.16, "in_the_perfect_film": "Ga at 1.84 Å (4 O), Ga at 1.91 Å (5 O), In at 2.11 Å (5 O)", "moved_from_there_Å": 0.42, "initial-state_shift_in_r²SCAN_eV": 0.02, "of_which_the_change_from_the_perfect_film_eV": -0.52, "shift_with_the_hole_eV": {"r²SCAN": -0.14, "LAK": -0.15, "HSE06": -0.2}}, {"line": "In 3d of atom 4", "is": "the nearest metal to an H on metal", "neighbours": "O at 2.00, 2.04, 2.23 and 2.39 Å; H at 1.81 Å; nearest metal Ga at 3.26 Å", "from_the_defect_Å": 1.63, "in_the_perfect_film": "O at 2.05, 2.05, 2.08, 2.10 and 2.22 Å; nearest metal Ga at 3.00 Å", "moved_from_there_Å": 0.66, "initial-state_shift_in_r²SCAN_eV": 0.2, "of_which_the_change_from_the_perfect_film_eV": 0.54, "shift_with_the_hole_eV": {"r²SCAN": 0.02, "LAK": -0.01, "HSE06": 0.0}}, {"line": "In 3d of atom 2", "is": "a metal with a share of the trapped electrons", "neighbours": "O at 2.15 and 2.26 Å; nearest metal Ga at 2.87 Å", "from_the_defect_Å": 3.63, "in_the_perfect_film": "O at 2.06, 2.09, 2.11, 2.25 and 2.29 Å; nearest metal Ga at 2.98 Å", "moved_from_there_Å": 1.88, "s_electrons_gained_in_r²SCAN": 0.4, "initial-state_shift_in_r²SCAN_eV": -0.1, "of_which_the_change_from_the_perfect_film_eV": -0.35, "shift_with_the_hole_eV": {"r²SCAN": -0.79, "LAK": -0.77, "HSE06": -0.9}}], "other_atoms_within_4_Å": {"columns": "the atom (and its neighbours), its distance from the defect in Å, its initial-state shift in r²SCAN, and the change in that from the perfect film, in eV", "rows": ["In 3 (4 O and 1 H, was 5 O) 1.97 0.30 0.29", "O 123 (InGa2) 2.56 0.35 -0.03", "O 122 (In3, was In4) 2.69 -0.59 -0.52", "O 156 (InGa2) 2.76 0.54 0.20", "O 99 (In2Ga) 2.86 -0.37 0.09", "O 157 (In3, was In3Ga) 2.95 -0.38 -0.43", "Ga 58 (4 O) 3.09 0.29 0.04", "O 136 (In4) 3.24 -0.24 -0.30", "O 72 (Ga2) 3.32 0.05 0.36", "O 172 (In2Ga) 3.38 -0.41 0.01", "In 30 (6 O) 3.46 -0.57 -0.21", "Ga 55 (4 O) 3.52 -0.11 0.05", "In 23 (4 O) 3.64 -0.43 0.05", "O 160 (InGa2) 3.67 -0.34 -0.23", "O 82 (In2) 3.77 -1.01 0.09"]}, "initial-state_shifts_in_r²SCAN_of_the_cell's_107_O": {"mean_change_from_the_perfect_film_of_the_11_within_4_Å_eV": -0.12, "greatest_eV": {"here": 0.86, "at_the_same_sites_in_the_perfect_film": 0.99}, "number_over_+0.8_eV": {"here": 1, "at_the_same_sites_in_the_perfect_film": 1}}, "rough_addition_to_the_shifts_beside_the_defect_if_it_were_alone,_with_no_background_or_free_carriers,_as_a_point_charge_in_the_film's_calculated_static_permittivity_eV": -0.2, "mean_seconds_for_one_hole_on_16_vCPUs,_with_the_last_two_starting_from_r²SCAN's_orbitals": {"the start in PBEsol": 249, "r²SCAN": 361, "LAK": 469, "HSE06": 2382}, "run_times": ["r²SCAN ground state, with core levels and field gradients, in VASP, 2 runs (180 atoms): 800 to 1,027 s each on 16 vCPUs (AMD EPYC, Intel Xeon).", "single points with a core hole in r²SCAN, then LAK, then HSE06, in VASP, 3 runs (180 atoms): 2,852 to 4,044 s each on 16 vCPUs (AMD EPYC, Intel Xeon).", "LAK ground state, with core levels and field gradients, in VASP (180 atoms): 1,235 s on 16 vCPUs (Intel Xeon).", "HSE06 ground state, with core levels and field gradients, in VASP (180 atoms): 3,948 s on 16 vCPUs (Intel Xeon)."]}